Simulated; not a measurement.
{"formula": "NiWO4", "space_group": "P2/c", "property": "the band gap in LAK, TASK, mTASK or HLE17, semilocal stand-ins for a hybrid", "method": {"name": "a meta-GGA made for gaps, starting from the crystal as relaxed in r²SCAN+U (U = 2.4 eV on Ni and 3 eV on W)", "program": "VASP 6.6.1", "settings": {"functional": "TASK"}, "run_in": "TASK", "in_general": "Each meta-GGA is self-consistent on the ground state's structure and magnetic order, without spin–orbit coupling. In our tests against measured gaps, mean errors for s–p semiconductors and wide-gap insulators were: TASK +0.1 and −0.5 eV, mTASK +0.4 and +0.5, LAK −0.2 and −2.4, HLE17 −0.3 and −1.7, and r²SCAN −0.6 and −2.5. All were low for oxides with empty d shells, and TASK averaged −0.7 in oxides and fluorides. VASP gives the levels, and our own scripts find the band edges. Any check in GPAW calls Libxc through a wrapper of our own for LAK and HLE17, and makes some of its PAW files afresh."}, "values": {"band_gap_in_TASK_in_eV": 2.06, "excess_of_the_least_direct_gap_over_the_band_gap_in_TASK_in_eV": 0.09}, "structure": {"cell": {"a": 4.611, "b": 5.674, "c": 4.918, "beta": 89.97}, "sites": [["Ni", "2e", 0, 0.1581, 0.25], ["W", "2f", 0.5, 0.6799, 0.25], ["O", "4g", 0.2421, 0.1227, 0.5967], ["O", "4g", 0.2809, 0.392, 0.068]], "relaxed_in": "r²SCAN+U (U = 2.4 eV on Ni and 3 eV on W)", "starting_structure": "a measured one from the Crystallography Open Database"}, "notes_on_the_results": {"notes": ["Band gap in TASK, by VASP, on the structure and in the magnetic order that r²SCAN+U gave: 2.06 eV, indirect. The least direct gap is 2.15 eV. That is in the zone of the magnetic cell, which is twice as large as the crystal's primitive cell and folds its bands.", "Band gap in r²SCAN+U itself, by our DFT code in the ground state: 3.14 eV, indirect.", "Moments within atomic spheres in TASK: Ni 1.69 μB (r²SCAN+U has 1.70)."]}, "run_times": {"this_calculation": ["VASP, TASK ground state and band-edge search, including its r²SCAN start (24 atoms, 36 k-points, spin-polarised): 63 min on 16 vCPUs (AMD EPYC)."]}}